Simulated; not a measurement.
{"property": "adsorption energy beyond DFT", "adsorbate": "SiH4", "adsorbate_name": "silane", "adsorbate_formula": "H4Si", "surface": "bare Mo(110)", "series": ["Adsorption of the hydrides of Si, P, S and Cl on bare Mo(110), changing the element", "Adsorption of the chlorosilanes on bare Mo(110), changing the number of Cl", "Adsorption of the dimethylaminosilanes on bare Mo(110), changing the number of amino groups", "Adsorption of SiHx on bare Mo(110), changing the number of H", "Adsorption of the compounds SiX4 on bare Mo(110), changing the ligands", "Adsorption of the compounds MH4 on bare Mo(110), changing the central atom M", "Adsorption of SiH4 on the close-packed faces of bare metals, changing the metal", "Adsorption of SiH4 on the metals, nitrides and oxides that meet in selective deposition, changing the surface"], "definition": "The energy of the slab with one adsorbate, less those of the relaxed clean slab and the free adsorbate, so that a negative one means binding. It has no zero-point, thermal or spin–orbit term.", "slab": "The slab was cut from the bulk crystal, with 4 atomic layers. The lowest 2 are held at the bulk's places. Its cell has 64 Mo, and one adsorbate on one side, which is 0.89 per nm².", "structures": "A value beyond DFT is from single points on r²SCAN+rVV10's lattice and structures, and not at its own minimum. The structure with the adsorbate is the lowest found in which it stays whole, from poses that learned potentials proposed. Its Si is bonded to 3 Mo of the surface; 3 of its H are each bonded to 1 Mo of the surface.", "methods": {"RPA": "Exact exchange and the RPA's correlation on PBEsol's orbitals, with PAW, cutoffs of 570 eV for the orbitals and 200 eV for the response, and the DFT code's own corrections for that cutoff and for the mesh. It takes the whole slab, without spin, in a cell 22 Å high, with a shifted 2×2 mesh, and the free adsorbate in a box. The slab has Fermi–Dirac smearing of 0.1 eV.", "the functionals": "Plane-wave PAW DFT, with a dipole correction and Gaussian smearing of 0.2 eV, extrapolated to none. r²SCAN+rVV10 relaxed the slabs at a cutoff of 570 eV with a Γ-centred 3×3 mesh. rev-vdW-DF2, vdW-DF2 and RPBE each relaxed the lowest structure and its references again, with no search of its own (so a looser form may be lower in it) and with the slab scaled to its own lattice, at 510 eV (570 for vdW-DF2). The free adsorbate is in a box, at Γ with 0.01 eV of smearing. The DFT code's cutoffs are the middle of a smooth edge, and its single points have its search for lower electronic states. The slab's runs have no spin."}, "known_errors": {"beyond DFT": "This sort of face and adsorbate is unchecked against measurements. Against 16 measured energies of NH₃ and small organic molecules on Cu, Ag, Au and Pt, RPA erred by 0.12 eV (18%) on average, and missed our marks for changes between like cases; r²SCAN+rVV10 erred by 0.22 eV (31%) in the same cases. In tests of convergence alone, a finer mesh or a higher response cutoff moved the RPA by 0.01 eV (1%) on average.", "the functionals": "Against 16 measured energies of NH₃ and small organic molecules on Cu, Ag, Au and Pt, r²SCAN+rVV10 failed our check. It missed them by 0.22 eV on average (31% of their mean), always binding too strongly, and changes between like cases by 0.22 eV (42%). The other methods' errors in the energies were 11% in rev-vdW-DF2, 34% in vdW-DF2 and 55% in RPBE (4 cases). None of those adsorbates had Si. Against the RPA on its own structures, on Cu, Ru, Mo and TiN, r²SCAN+rVV10 bound molecules more strongly by 0.42 eV on average (44%, in 38 cases), and atoms and radicals by 0.45 eV (12%, in 17). rev-vdW-DF2 did so by 21% and 13%. In 70 random cases, two searches that were at least as thorough as this one differed by over 0.05 eV in five (by up to 1.2 eV, or about 50%), and in a sixth only one of them found a minimum with the molecule whole. So a lower structure is missed in a few per cent or more. In 25 cases, 1.3 to 2 times the area moved the energy by 0.02 eV on average (1%), and 0.19 at most. On ten metallic faces two more held layers moved CO's and O's energies by 0.06 eV on average (2%), and by 0.13 at most."}, "notes": ["In r²SCAN+rVV10 the search also met a lower product of a reaction, so the whole adsorbate is at best metastable."], "doubts": ["Some of these results are doubtful; see the notes after them."], "adsorption_energy_eV": {"RPA": -2.28, "r²SCAN+rVV10": -2.78, "rev-vdW-DF2": -2.45, "vdW-DF2": -1.28, "RPBE": -1.87}, "agreement": "All the methods agree on the sign.", "structure": {"about": "In Å, from the slab's nearest atom, with z along the outward normal.", "cell_ang": [[10.891, 0.0, 0.0], [-3.63, 10.268, 0.0], [0.0, 0.0, 24.0]], "adsorbate": ["Si -1.34 -1.01 1.86", "H -2.21 -2.53 1.77", "H -1.21 -1.10 3.33", "H -2.73 -0.03 1.86", "H -0.20 0.31 1.77"], "nearest_atoms_of_the_slab": ["Mo 0.00 0.00 0.00", "Mo -1.84 -2.61 0.00", "Mo -2.84 0.05 0.01", "Mo -0.95 2.57 -0.06", "Mo -4.59 -2.57 -0.06", "Mo 0.90 -2.59 -0.02", "Mo -5.51 0.00 -0.03", "Mo -3.68 2.58 -0.03", "Mo -0.92 -5.17 -0.03", "Mo 2.72 -0.02 -0.03", "Mo 1.79 2.56 -0.06", "Mo -3.66 -5.15 -0.06"]}, "notes_on_the_results": {"doubts": ["It counts as whole, but has 2 Si–H bonds stretched by over 18%, and so has gone part of the way to a reaction."]}, "run_times": ["the RPA on PBEsol's orbitals, in the DFT code, 2 runs (64 to 69 atoms): 167 to 186 s each on one H200.", "the RPA on PBEsol's orbitals, for the free adsorbate, in the DFT code (5 atoms): 13 s on one H200."]}